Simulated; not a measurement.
{"fragment": "H", "formula": "H", "covered_by": "PhMe*, 3 in the cell, or 1.7 a nm²", "abbreviations": {"PhMe": "toluene, C7H8"}, "face": "Mo(110)", "about": "Part of a network of reactions for the thermal atomic layer deposition of Mo on itself. The slab was cut from the crystal at rev-vdW-DF2's lattice (a = 3.149 Å), and is 6.7 Å thick, with its lowest 50% of atoms held. In rev-vdW-DF2's tests of this slab with Cl, CO and an adatom, a finer k-mesh than the energies' moved an energy of adsorption by up to 0.03 eV (1.5%), a wider cell (where the site was the same) by 0.02 eV (0.8%), and more held layers by 0.02 eV (0.9%), where the percentages are of those energies' mean size. ", "method": "Plane-wave PAW DFT in our DFT code. rev-vdW-DF2 made the structures and vibrations, from starts that learned potentials proposed, and r²SCAN+rVV10, optB88-vdW and RPBE are single points on those structures. optB88-vdW is close kin to rev-vdW-DF2, so their agreement shows little. RPBE has no dispersion, so it binds large fragments too weakly, to the slab and to each other. A star marks what is adsorbed. Energies are electronic, with no zero-point energy unless they say so. PET-MAD ran with D3 dispersion. The slab is Mo100, with its lowest 50 atoms held, in a cell of 1.75 nm² by 25 Å, with a dipole correction. Its k-mesh is 2×2 shifted for structures and 3×3 for energies, which are extrapolated from a Gaussian smearing of 0.2 eV. Each energy had a search for lower electronic states. rev-vdW-DF2's also tested for a magnet, and the other methods have spin only where it found one. In a bond or a structure the slab's atoms are marked (s) and the layer's (l), and z is from the slab's highest atom under the layer alone. Atoms count as bonded within 1.22 times the sum of their covalent radii plus 0.1 Å, and hollows of different stacking aren't told apart. Wavenumbers are with the slab held still, so by the reduced mass the stretch of a bond to one of its atoms is too low, by up to about half where that atom is much the lighter. The layer is held still too, so the stretch of a heavy atom's bond to one of its light atoms can be several times too low. The layer's copies are spectators, and whatever the equation names is added to them. Every structure has that same count, which stay whole on the slab but are arranged anew, and its energy is taken against the layer alone, as its own search arranged it, which needn't be the lowest way. What is added can squeeze the spectators into the rest of a small cell, which can cost more than on a wide face at this coverage. Only a metal atom that is added, bare or in a complex, may bond to spectators, and not if one of its ligands is their like. Any other bond to one counts as another species, and so as another step. Whether such a layer would form, or last at a process's temperature, isn't tested here.", "the_layer_alone_in_rev-vdW-DF2": {"copies_by_their_bonds": {"C to 1 Mo (×3); C to 2 Mo (×2); C to 3 Mo": 2, "C to 1 Mo (×3); C to 2 Mo (×3)": 1}}, "known_errors": ["Against 9 binding energies of H, O and small molecules on Ru, Rh and Ir, derived from measurements, the mean absolute error was 0.33 eV (29% of the mean size) in rev-vdW-DF2, 0.49 (43%) in r²SCAN+rVV10, 0.33 (29%) in optB88-vdW and 0.29 (25%) in RPBE. In rev-vdW-DF2, all of them were too strong. RPBE's error is mostly that of NH₃ and two alkanes, which it binds too weakly or not at all. In rev-vdW-DF2, 7 differences between them of over 0.2 eV (0.61 on average) were 25% off, and 100% had the right sign. So rev-vdW-DF2 missed our pass mark (0.2 eV and 25%, with differences under 50% off and 85% right in sign). Trends between faces are barely tested. No measured case had a halogen, a precursor or a large ligand, or was on Mo or a compound.", "That check is of clean faces. Among spectators only two values were checked, water's binding among O on Ru and CO's barrier to burning among O on Rh (with 0.44 of a layer, against the measured 0.5), and the mean absolute error was 0.18 eV (20% of the mean size) in rev-vdW-DF2, 0.33 (37%) in r²SCAN+rVV10, 0.18 (21%) in optB88-vdW and 0.27 (30%) in RPBE. These are too few for a pass.", "A lower arrangement may exist. A fragment that is no step's reactant has seldom had such a start.", "Of 161 random states and tops on covered faces, a search twice as long from another seed found one lower by over 0.1 eV for 29 (18%), by 1.12 eV at most, and only a higher one for 25. It found one for 1 of the 2 that had none.", "In 14 random cases with no spin in the narrower cells, VASP's r²SCAN+rVV10 gave the saddles' heights over their two ends within 0.008 eV of this program's on average (1.0% of their mean size), and 0.04 eV at worst."], "search": "The learned potential PET-MAD relaxed 69 starts, and then 32 changes to the lowest. Some were set aside, as it bonded to a spectator (4 starts); a spectator broke up (2 starts). Another learned potential relaxed the lowest again. DFT relaxed 4 of the proposed structures.", "reaction": "0.5 H2(g) → H*", "its_energy_eV": {"covered": {"rev-vdW-DF2": -0.73, "r²SCAN+rVV10": -0.82, "optB88-vdW": -0.68, "RPBE": -0.65, "range": "0.17 eV, 24% of their mean size (0.14 eV without RPBE)", "signs": "agree"}, "clean": {"rev-vdW-DF2": -0.7, "r²SCAN+rVV10": -0.81, "optB88-vdW": -0.67, "RPBE": -0.58}}, "rise_from_the_clean_face_eV": {"rev-vdW-DF2": -0.02, "r²SCAN+rVV10": 0.0, "optB88-vdW": -0.01, "RPBE": -0.07, "range": "0.07 eV, of values near zero (0.02 eV without RPBE)", "signs": "too near zero to tell"}, "in_rev-vdW-DF2": {"bonded": "H to 3 Mo", "bonded_on_the_clean_face": "H to 3 Mo", "bonds_to_the_slab_Å": {"H1–Mo(s)": [1.94, 2.03, 2.06]}, "bader_charge_e": -0.47, "work_function_eV": {"the_layer_alone": 3.63, "with_it": 3.64}, "wavenumbers_cm-1": "722 800 1125", "to_the_nearest_spectators_Å": ["H1–H(l) 2.62", "H1–H(l) 3.19", "H1–H(l) 3.65"], "structure_Å": "H1 0.00 0.00 0.99; Mo(s) -0.36 -1.64 -0.14; Mo(s) -1.27 0.92 -0.15; Mo(s) 1.46 0.89 -0.15; H(l) -1.91 0.55 2.70; H(l) -0.34 -2.56 2.86; H(l) 2.45 1.90 2.92"}, "notes": ["Some of the clean face's values are from a cell of another width."], "run_times": ["a search for a fragment's layers with the learned potential PET-MAD (175 atoms): 1,630 s on 16 vCPUs (AMD EPYC).", "anneals by molecular dynamics, and relaxations with a learned potential, and not DFT (145 atoms): 98 s on one shared H100.", "relaxations with a learned potential, and not DFT, 2 runs (145 to 146 atoms): 1 to 2 s each on one shared H100.", "rev-vdW-DF2 relaxation of a slab in our DFT code, 9 runs (145 to 146 atoms): 217 to 642 s each on 16 vCPUs (AMD EPYC, Intel Xeon).", "rev-vdW-DF2 single point on a slab in our DFT code, with a search for lower electronic states, 3 runs (145 to 146 atoms): 84 to 1,944 s each on 16 vCPUs (AMD EPYC, Intel Xeon).", "a search for a fragment's poses with the learned potential PET-MAD (101 atoms): 42 s on 16 vCPUs (AMD EPYC).", "a search for a fragment's poses among spectators with the learned potential PET-MAD (146 atoms): 277 s on 16 vCPUs (AMD EPYC).", "r²SCAN+rVV10 single point on a slab in our DFT code, with a search for lower electronic states, 2 runs (145 to 146 atoms): 483 to 743 s each on 16 vCPUs (AMD EPYC, Intel Xeon).", "optB88-vdW single point on a slab in our DFT code, with a search for lower electronic states, 2 runs (145 to 146 atoms): 115 to 169 s each on 16 vCPUs (AMD EPYC).", "RPBE single point on a slab in our DFT code, with a search for lower electronic states, 2 runs (145 to 146 atoms): 123 to 142 s each on 16 vCPUs (AMD EPYC, Intel Xeon).", "rev-vdW-DF2 force constants of an adsorbate by finite differences in our DFT code (146 atoms): 325 s on 16 vCPUs (AMD EPYC)."]}